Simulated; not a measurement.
{"formula": "PrAgSb2", "space_group": "P4/nmm", "property": "optical response and colour of a metal", "method": {"name": "r²SCAN+rVV10", "program": "our DFT code", "known_error": "In our tests on 21 metals, its reflectance near 633 nm missed the measured one by 4 percentage points in the median, but by 19 to 28 in copper, TiN and AuAl₂, and in an earlier test by 38 in VN."}, "notes": ["The spectrum is that of independent particles, without local fields or spin–orbit coupling. The free electrons' damping isn't calculated, but taken as 0.1 eV. The transitions between bands are smeared by 0.1 eV, and their lifetimes, which would smooth peaks and dips, are left out.", "A reflectance is a flat surface's at normal incidence, and the colour is that of its mirror reflection in daylight. They and ε are means over polarisations. The film is free-standing and has that mean ε, and the sunlight is AM1.5G. The sphere is far smaller than the wavelength, and a value for a range is a mean over photon energy. The dip is the lowest clear local minimum from 390 to 750 nm, and its place is only rough.", "The lowest plasmon is taken as the first energy at which ε₁ rises through zero with an ε₂ under 2, or under 5 if that zero is sharp. The strongest peak of energy loss can lie far higher. Over 8 eV ε₁ often grazes zero, so the plasmon can be many eV wide, and another zero could have counted. Its energy hasn't been tested against measurement.", "The remaining notes are on the crystal's structure and ground state.", "Pr is calculated as trivalent, with its 4f electrons held in the core, so their moment and levels are left out. Its PAW file is pslibrary's, regenerated with an added f projector that was set by agreement with VASP.", "The ground state's values with spin–orbit coupling are our DFT code's without it, plus the changes that VASP finds in r²SCAN, since our DFT code can't add it with our PAW files that hold 4f electrons in the core."], "structure": {"origin_choice": 2, "cell": {"a": 4.359, "c": 10.839}, "sites": [["Pr", "2c", 0.25, 0.25, 0.2638], ["Ag", "2a", 0.75, 0.25, 0], ["Sb", "2b", 0.75, 0.25, 0.5], ["Sb", "2c", 0.25, 0.25, 0.8291]], "relaxed_in": "r²SCAN+rVV10", "starting_structure": "a calculated one from the Materials Project"}, "values": {"unscreened_plasma_energy_of_free_electrons_eV": 4.56, "least_unscreened_plasma_energy_over_polarisations_eV": 1.55, "polarisation_of_plasmon_and_onset": "across c", "lowest_plasmon_eV": 14.19, "interband_onset_eV": null, "reflectance_percent": {"450 nm": 45, "550 nm": 45, "633 nm": 45, "650 nm": 45}, "permittivity_at_633_nm": {"ε1": 5.7, "ε2": 15}, "dip_in_reflectance": {"wavelength_nm": 490, "reflectance_percent": 44}, "interband_ε2": {"0.5 eV": 21, "0.75 eV": 17, "1 eV": 14, "1.25 eV": 14, "1.5 eV": 17, "2 eV": 15, "3 eV": 15, "5 eV": 7.9}, "colour_CIELAB": {"L*": 73, "a*": 1, "b*": 0, "C*": 1}, "sunlight_absorbed_by_an_opaque_piece_percent": 47, "daylight_through_a_10_nm_film_percent": 29, "width_of_hyperbolic_range_eV": 0.55, "absorption_of_a_small_sphere_in_water_um2_per_um3": {"400 to 700 nm": 14, "700 to 1350 nm": 6.6}, "mean_interband_ε2_from_800_to_2500_nm": 16}, "ground_state": {"method": "r²SCAN+rVV10", "program": "our DFT code", "energy_above_hull_meV_per_atom": 0, "magnetic_order_without_4f_moments": "none"}, "notes_on_the_results": {"notes": ["The free electrons' plasma energy is 4.56 eV (5.5 across c and 1.6 along c). The plasmon is given for light polarised across c, where the crystal conducts best. That polarisation's ε₁ first rises through zero at 1.83 eV, but with an ε₂ of 13 that is too damped to count as a plasmon. The lowest zero that is sharp, or has little loss, is the plasmon at 14.19 eV.", "Up to 8 eV, the mean ε₂ of the transitions between bands has a local peak of 18 at 1.5 eV. For light polarised across c, the ε₂ of the transitions between bands is already over 1 at 0.3 eV, the lowest energy that is looked at, so no onset is given. A clear window, in which it stays under 1 just above the plasmon, is looked for only where the plasmon lies under 5 eV.", "The absorption of a small sphere of it in water has no strong, clear peak between 0.5 and 5 eV, but rises to 68 μm² per μm³ by 5 eV. The sphere's plasmon needs ε₁ near −3.5 and a small ε₂.", "From 0.52 eV to 1.07 eV the crystal is hyperbolic: ε₁ is negative for one polarisation and positive for another, and in both larger in size than ε₂. The loss matters least at 0.63 eV, where ε is −62 + 39i across c and 15 + 9.7i along c. Its lower end is set by the positive ε₁, and just beyond it ε is 12 + 13i along c. Its upper end is set by the negative ε₁, and just beyond it ε is −15 + 15i across c.", "r²SCAN+rVV10 puts the filled d bands of Ag too high, so any transitions from them begin too low, in a true metal by some tenths of an eV. The 4f electrons of Pr are held in the core, so every transition from or to them is missing.", "The remaining notes are on the crystal's structure and ground state.", "An estimate puts this formula's other structure higher. It rests on a stored DFT result in VASP's r²SCAN, shifted by a fit to the scale of our DFT code's r²SCAN+rVV10. Only the shift depends on a structure that a learned potential relaxed."]}, "run_times": {"this_property": ["Our DFT code, r²SCAN+rVV10 single point with independent-particle optics (8 atoms, 294 k-points, 68 empty bands): 28 min on 4 vCPUs (AMD EPYC)."]}}